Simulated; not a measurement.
{"formula": "CuZnAl", "space_group": "Imm2", "property": "plasma frequency and Fermi velocity", "method": {"name": "r²SCAN", "program": "The DFT code and BoltzTraP2 26.3.1", "known_error": "In our tests on 28 metals, its plasma frequencies missed the measured ones by 13% in the median and were mostly too high, most of all in the magnets Fe and FeSn, at 1.7 and 2.6 times the measured."}, "notes": ["BoltzTraP2 interpolated the bands from 795 irreducible k-points. The sums over the Fermi surface are at 300 K, without spin–orbit coupling. The plasma frequency is Drude's, unscreened. All electrons are taken to have one mean free path λ, which isn't calculated. Correlations that make electrons heavier are left out."], "structure": {"cell": {"a": 2.92, "b": 3.564, "c": 7.784}, "sites": [["Cu", "2a", 0, 0, 0], ["Zn", "2a", 0, 0, 0.3348], ["Al", "2a", 0, 0, 0.6628]], "relaxed_in": "r²SCAN", "starting_structure": "a calculated one from the Alexandria database"}, "values": {"plasma_frequency_eV": 7.33, "rms_fermi_velocity_1e5_m_per_s": 11.8, "resistivity_times_mean_free_path_1e-16_ohm_m2": 11.4, "lowest_plasma_frequency_eV": 4.44, "highest_plasma_frequency_eV": 8.44, "resistivity_times_mean_free_path_along_best_axis_1e-16_ohm_m2": 8.84, "resistivity_times_mean_free_path_along_worst_axis_1e-16_ohm_m2": 25.4}, "ground_state": {"method": "r²SCAN", "program": "dft", "energy_above_hull_meV_per_atom": 93, "magnetic_order": "none"}, "notes_on_the_results": {"notes": ["The plasma frequency is 8.44 eV along b, 8.37 along a and 4.44 along c, with a root mean square of 7.33. On their own k-mesh, these sums have 0.20 states per eV and atom at the Fermi level.", "The resistivity times λ is 8.84 × 10⁻¹⁶ Ω m² along b, 9.05 along a and 25.4 along c, with a harmonic mean of 11.4."]}, "run_times": {"this_property": ["r²SCAN single point with band energies, 3 runs (3 atoms, 1,125 k-points): from 18 s (bands at 308 k-points) to 22 s (bands at 795 k-points) on 4 vCPUs (Intel Xeon), summing to 60 s.", "BoltzTraP2, band interpolation and Boltzmann transport, 2 runs (3 atoms, 4 bands): 9 s (308 irreducible k-points) and 11 s (795 irreducible k-points) on 4 vCPUs (AMD EPYC).", "Together these used 5.3 vCPU-minutes."]}}